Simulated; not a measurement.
{"formula": "MnAs4", "space_group": "C2/m", "property": "plasma frequency and Fermi velocity", "method": {"name": "r²SCAN", "program": "The DFT code and BoltzTraP2 26.3.1", "known_error": "In our tests on 28 metals, its plasma frequencies missed the measured ones by 13% in the median and were mostly too high, most of all in the magnets Fe and FeSn, at 1.7 and 2.6 times the measured."}, "notes": ["BoltzTraP2 interpolated the bands from 511 irreducible k-points. The sums over the Fermi surface are at 300 K, without spin–orbit coupling. The plasma frequency is Drude's, unscreened. All electrons are taken to have one mean free path λ, which isn't calculated. Correlations that make electrons heavier are left out.", "These are the figures of the magnetic order that is given, and can change much with that order.", "The remaining notes are on the crystal's structure and ground state.", "r²SCAN can give a metal moments that are too large, or that the real one lacks, and can choose the wrong order."], "values": {"plasma_frequency_eV": 3.24, "rms_fermi_velocity_1e5_m_per_s": 4.61, "resistivity_times_mean_free_path_1e-16_ohm_m2": 22.6, "lowest_plasma_frequency_eV": 2.36, "highest_plasma_frequency_eV": 3.88, "resistivity_times_mean_free_path_along_best_axis_1e-16_ohm_m2": 16.1, "resistivity_times_mean_free_path_along_worst_axis_1e-16_ohm_m2": 39.7}, "structure": {"cell": {"a": 10.882, "b": 3.878, "c": 5.25, "beta": 106.35}, "sites": [["Mn", "2a", 0, 0, 0], ["As", "4i", 0.2292, 0, 0.3358], ["As", "4i", 0.4402, 0, 0.257]], "relaxed_in": "r²SCAN", "starting_structure": "a calculated one from the Alexandria database"}, "ground_state": {"method": "r²SCAN", "program": "dft", "energy_above_hull_meV_per_atom": 76, "magnetic_order": "antiferromagnetic"}, "notes_on_the_results": {"notes": ["The plasma frequency is 3.88 eV along b, 3.30 at 11° from the normal to the ab plane and 2.36 at 11° from a, with a root mean square of 3.24. On their own k-mesh, these sums have 0.40 states per eV and atom at the Fermi level.", "The resistivity times λ is 16.1 × 10⁻¹⁶ Ω m² along b, 22.0 at 14° from the normal to the ab plane and 39.7 at 14° from a, with a harmonic mean of 22.6.", "The remaining notes are on the crystal's structure and ground state.", "The crystal's relaxation began in space group P-1 with 10 atoms in the primitive cell, and ended within 0.03 Å of the higher symmetry of space group C2/m."]}, "run_times": {"this_property": ["r²SCAN single point with band energies, 3 runs (10 atoms, 504 k-points, spin-polarised): from 42 s (bands at 320 k-points) to 50 s (bands at 511 k-points) on 16 vCPUs (AMD EPYC), summing to 2.3 min.", "BoltzTraP2, band interpolation and Boltzmann transport, 2 runs (10 atoms, 8 bands): 6 s (211 irreducible k-points) and 6 s (511 irreducible k-points) on 4 vCPUs (AMD EPYC).", "Together these used 37 vCPU-minutes."]}}